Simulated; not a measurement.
{"formula": "BaFeO3", "space_group": "Cmcm", "property": "a calculation that gave no result", "of": {"calculation": "magnetocrystalline anisotropy", "settings": {"functional": "r2SCAN", "self-consistent": false}}, "method": {"name": "magnetocrystalline anisotropy, for the crystal as relaxed in r²SCAN+U (U = 2.5 eV on Fe)", "program": "dft"}, "notes": ["The remaining notes are on the crystal's structure and ground state.", "In our tests on oxides, the gap in r²SCAN with a U missed measured ones by 0.5 eV on average, and was about as often too wide as too narrow.", "r²SCAN+U can choose the wrong magnetic order, or give one to a crystal that really has none.", "With a U, an order of the d orbitals can distort a crystal far more than it really does."], "structure": {"cell": {"a": 5.633, "b": 9.917, "c": 4.827}, "sites": [["Ba", "4c", 0, 0.3321, 0.25], ["Fe", "4a", 0, 0, 0], ["O", "4c", 0, 0.8502, 0.25], ["O", "8g", 0.2197, 0.0736, 0.25]], "relaxed_in": "r²SCAN+U (U = 2.5 eV on Fe)", "starting_structure": "a guess, made by putting other elements into another crystal's structure, and relaxing or resizing it with learned potentials"}, "ground_state": {"method": "r²SCAN+U", "program": "dft", "energy_above_hull_meV_per_atom": 88, "magnetic_order": "antiferromagnetic"}, "notes_on_the_results": {"notes": ["The anisotropy is not settled, since the spins' response to spin–orbit coupling comes out unstable. An unstable response may be the method's fault, or the calculated collinear order may be no minimum.", "The remaining notes are on the crystal's structure and ground state.", "The crystal's relaxation began in space group P6_3/mmc with 10 atoms in the primitive cell, and didn't keep that symmetry.", "The crystal lies 88 meV per atom above another structure of this formula, in space group R3m.", "Against the structure on which the magnetic orders were first compared, the lowest one's relaxation shifts atoms by up to 0.04 Å."]}, "run_times": {"this_calculation": ["r²SCAN single point with force-theorem magnetic anisotropy, stopped by an error, 3 runs (20 atoms, 32 k-points, spin-polarised): 34 s to 3.6 min each on 16 vCPUs (AMD EPYC), summing to 4.8 min."]}}